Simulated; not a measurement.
{"formula": "K3NaZr2Te6", "space_group": "C2/m", "property": "refractive index and optical absorption", "method": {"name": "r²SCAN+rVV10 by independent particles, moved to HSE06's gap, without excitons, local fields, phonons or spin–orbit coupling", "program": "dft", "known_error": "In our tests on 54 crystals with direct gaps over 1.2 eV, it missed the refractive index measured below the gap by 3% on average, while Abbe numbers were about a quarter too high, and absorption near the edge was often only half the measured."}, "notes": ["If p, d or f levels of Te form a band edge, spin–orbit coupling mixes them, which can brighten a weak or forbidden transition, though not one that parity forbids, and can shrink the spread between polarisations.", "The onsets share the error of HSE06's gap. In our tests on 150 semiconductors to which it gave 1 to 4 eV, HSE06 missed the measured gap by 0.3 eV on average, and was up to about 1 eV too narrow in ionic ones.", "The remaining notes are on the crystal's structure and ground state.", "Without spin–orbit coupling, a narrow gap in r²SCAN+rVV10 of a compound of Sb, Te, Hg or Tl can be too wide as well as too narrow.", "With spin–orbit coupling a gap in r²SCAN+rVV10 is usually too narrow, so it needn't be nearer the real one than the gap without."], "caution": "Some of these results are doubtful; see the notes after them.", "values": {"refractive_index_at_long_wavelengths": 2.8, "electronic_permittivity": 7.85, "refractive_index_at_589_nm": 3.56, "refractive_index_at_589_nm_by_polarisation": {"along a": 3.81, "along b": 3.67, "perpendicular to the ab plane": 3.54}, "birefringence_at_long_wavelengths": 0.32, "birefringence_at_589_nm": 0.27, "abbe_number": null, "onset_of_direct_absorption_at_1_per_μm_eV": 1.85, "onset_above_band_gap_eV": 0.34, "onset_of_direct_absorption_at_10_per_μm_eV": 1.95, "direct_absorption_at_589_nm_per_μm": 37, "efficiency_of_an_ideal_solar_cell_0.5_μm_thick_by_direct_absorption_percent": 20.4}, "structure": {"cell": {"a": 7.567, "b": 13.126, "c": 8.405, "beta": 107.47}, "sites": [["K", "2a", 0, 0, 0], ["K", "4g", 0, 0.3444, 0], ["Na", "2d", 0, 0.5, 0.5], ["Zr", "4h", 0, 0.169, 0.5], ["Te", "4i", 0.2093, 0, 0.7003], ["Te", "8j", 0.2511, 0.1795, 0.293]], "relaxed_in": "r²SCAN+rVV10", "starting_structure": "a calculated one from the Open Quantum Materials Database"}, "ground_state": {"method": "r²SCAN+rVV10", "program": "dft", "energy_above_hull_meV_per_atom": 0, "magnetic_order": "none"}, "notes_on_the_results": {"notes": ["Every transition is moved up by 0.43 eV, which makes the least direct gap 1.78 eV, as in HSE06. The band gap in HSE06 is 1.50 eV, and without phonons nothing is absorbed between the two.", "The transition across r²SCAN+rVV10's least direct gap, at Γ, is forbidden or nearly so: its Kane energy 2|p|²/m is under 0.01 eV. The first transition at that point whose mean Kane energy is 1 eV or more lies 0.20 eV higher.", "Some polarisation reaches 1 per μm at 1.83 eV, and at 2.05 eV all of them do, a spread of 0.23 eV. The first polarisation lies along a and the last perpendicular to the ab plane, 89° apart.", "Up to 9 eV, the mean ε₂, smoothed by 0.1 eV, has peaks of 10 at 2.1 eV, 9.7 at 2.7 eV, 9.0 at 4.4 eV and 7.0 at 6.7 eV.", "Light of 589 nm lies above the direct gap, so the index there is the real part of a complex one, which we haven't tested and which can change fast with the wavelength. The mean index doesn't rise from 656 nm to 486, where it is 4.02 and 3.43, so it has no Abbe number.", "Sunlight (AM1.5G) offers 28.9 mA/cm² above the band gap of 1.50 eV, of which a film 500 nm thick on a mirror, with no reflection at its front, absorbs 18.6 by direct transitions. With only the radiative loss of a perfect absorber with that gap, a film's efficiency would be 20.4%.", "Spin–orbit coupling, which is left out, narrows the least direct gap by 0.28 eV, and may move the onsets by as much."]}, "run_times": {"this_property": ["HSE06 single point with band energies (12 atoms, 36 k-points, bands at 5 k-points): 39 s on 16 vCPUs (Intel Xeon).", "r²SCAN+rVV10 single point with independent-particle optics (12 atoms, 45 k-points, 157 bands, k·p interpolation between the k-points): 84 s on 4 vCPUs (Intel Xeon).", "r²SCAN+rVV10 single point with independent-particle optics (12 atoms, 45 k-points, 1 k-point for the optics, 31 empty bands): 38 s on 4 vCPUs (Intel Xeon).", "Together these used 19 vCPU-minutes."]}}